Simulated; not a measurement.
{"formula": "CaFe4Sb12", "space_group": "Im-3", "property": "a calculation that gave no result", "of": "relaxed structure and ground state", "method": {"name": "LAK", "program": "VASP 6.6.1", "in_general": "The crystal is relaxed with density functional theory in VASP, a plane-wave PAW code, using LAK, a meta-GGA functional, with spin. DFT starts from a learned potential's guess (PET-MAD or PET-OMat) where that lies near the starting structure, and from the starting structure too where the guess goes far. A few collinear magnetic orders are tried wherever a moment survives, and the relaxation keeps the starting symmetry unless such an order lowers it. All this is at 0 K, for perfectly ordered crystals, without zero-point energy, spin–orbit coupling, a Hubbard U or long-range dispersion forces. VASP gives the energies, forces and stresses, and our own optimiser moves the atoms and the cell, with the stress corrected for the finite cutoff."}, "notes": ["Its times may leave out other runs that it had begun."], "structure": {"relaxed_in": null, "starting_structure": "a calculated one from the Materials Project", "before_relaxation": {"space_group": "Im-3", "cell": {"a": 9.159}, "sites": [["Ca", "2a", 0, 0, 0], ["Fe", "8c", 0.25, 0.25, 0.25], ["Sb", "24g", 0, 0.1606, 0.3349]]}}, "notes_on_the_results": {"notes": ["It was stopped before it finished."]}, "run_times": {"this_calculation": ["VASP, LAK single point, 3 runs (17 atoms, light settings): from 11 min (3×3×3 k-mesh, spin-polarised) to 26 min (4×4×4 k-mesh, spin-polarised) on 4 vCPUs (Intel Xeon), summing to 51 min.", "VASP, LAK single point, 5 runs (spin-polarised): from 14 min (17 atoms, 4×4×4 k-mesh, light settings) to 85 min (34 atoms, 32 k-points, light settings) on 16 vCPUs (Intel Xeon), summing to 3.0 h.", "The learned potential PET-OMat, finite-difference Hessian to precondition DFT's relaxation, 2 runs: 9 s (17 atoms) and 14 s (34 atoms) on 4 vCPUs (AMD EPYC).", "VASP, LAK relaxation (17 atoms, 4×4×4 k-mesh, spin-polarised, 8 steps): 1.9 h on 16 vCPUs (Intel Xeon).", "VASP, LAK relaxation (34 atoms, 32 k-points, spin-polarised, 6 steps): 3.5 h on 32 vCPUs (Intel Xeon).", "VASP, LAK single point, unfinished (34 atoms, 54 k-points, spin-polarised): 6.0 h on 16 vCPUs (AMD EPYC).", "Together these used 288 vCPU-hours."]}}